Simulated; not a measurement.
{"formula": "Sc2MgCu3", "space_group": "P-3m1", "property": "Bader charges", "method": {"name": "r²SCAN, with Bader's analysis of the density", "program": "our DFT code", "known_error": "In our tests on over 100 crystals, our DFT code's and VASP's mean charges of an element differed by 0.01 e in the median, and by about 0.3 e at most, in perchlorates, where our DFT code's match a calculation with all the electrons."}, "notes": ["Sites are numbered by element in the order of the structure's list, and are given only where an element's atoms differ by 0.05 e or more.", "A Bader charge is not an oxidation state: in a salt it's usually smaller, and in an alloy it also counts how the atoms share the space.", "Our own script averages the atoms' charges, and gives any maximum of the density on a bond between two like atoms of a non-metal or metalloid to those atoms.", "Electrons between the atoms, as in an electride, count as an atom's unless the density has a maximum there."], "values": {"mean_charges_e": {"Sc": 1.5, "Mg": 1.53, "Cu": -1.51}, "charges_of_unlike_sites_e": {"Cu1": -1.58, "Cu2": -1.53, "Cu3": -1.42}, "mean_basin_volumes_Å3": {"Sc": 11.4, "Mg": 6.0, "Cu": 23.1}}, "structure": {"cell": {"a": 4.518, "c": 11.095}, "sites": [["Sc", "1a", 0, 0, 0], ["Sc", "1b", 0, 0, 0.5], ["Sc", "2d", "1/3", "2/3", 0.1736], ["Mg", "2d", "1/3", "2/3", 0.6664], ["Cu", "2c", 0, 0, 0.2505], ["Cu", "2d", "1/3", "2/3", 0.4209], ["Cu", "2d", "1/3", "2/3", 0.9214]], "relaxed_in": "r²SCAN", "starting_structure": "a calculated one from the Alexandria database"}, "ground_state": {"method": "r²SCAN", "program": "our DFT code", "energy_above_hull_meV_per_atom": 11, "magnetic_order": "none"}, "run_times": {"this_property": ["Our DFT code, r²SCAN single point with Bader charges (12 atoms, 605 k-points): 37 s on 4 vCPUs (AMD EPYC)."]}}